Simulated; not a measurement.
{"formula": "La4SiAs2Se", "space_group": "P2/m", "property": "vacancy", "of": {"defect": "Se vacancy", "charge": 0}, "method": {"name": "r²SCAN+rVV10 supercell, relaxed in a fixed cell", "program": "dft", "known_error": "In 25 pure metals the vacancy's energy was 0.3 eV from the measured one on average and up to 1.1 eV off; no alloy or metallic compound was checked, and of magnetic compounds only two oxides, whose O vacancies were 0.3 and 0.9 eV too high."}, "notes": ["It is in a supercell of 48 atoms that repeats every 11.5 Å.", "Its cell was run without spin, so no moment was looked for.", "In the compound the chemical potential of Se is at most its element's, and wherever it is lower, the vacancy costs less by as much."], "values": {"formation_energy_with_its_atom_put_in_its_element_eV": 5.25, "the_same_with_no_atom_moved_eV": 5.3, "element_as": "trigonal Se (space group P3_121)", "change_of_net_moment_muB": null}, "structure": {"cell": {"a": 7.561, "b": 4.352, "c": 7.564, "beta": 109.29}, "sites": [["La", "2m", 0.2546, 0, 0.7575], ["La", "2n", 0.2514, 0.5, 0.2478], ["Si", "1a", 0, 0, 0], ["As", "1e", 0.5, 0.5, 0], ["As", "1g", 0.5, 0, 0.5], ["Se", "1f", 0, 0.5, 0.5]], "relaxed_in": "r²SCAN+rVV10", "starting_structure": "a calculated one from the Alexandria database"}, "ground_state": {"method": "r²SCAN+rVV10", "program": "dft", "energy_above_hull_meV_per_atom": 42, "magnetic_order": "none"}, "notes_on_the_results": {"notes": ["Relaxing moves the nearest atoms: 6 La by 0.05 Å outwards.", "A learned potential (PET-OMat) gave DFT its first guess, and found no other low minimum by pushing the atoms around this vacancy."]}, "run_times": {"this_property": ["The learned potential PET-OMat, relaxations of a supercell with a vacancy (47 atoms, 1 defect position): 25 s on 16 vCPUs (AMD EPYC).", "r²SCAN+rVV10 relaxation in a fixed cell, 2 runs (18 k-points, 4 steps): 30 s (48 atoms) and 39 s (47 atoms) on 16 vCPUs (AMD EPYC).", "r²SCAN+rVV10 single point, 3 runs: from 43 s (8 atoms, 720 k-points) to 4.3 min (47 atoms, 120 k-points) on 16 vCPUs (Intel Xeon), summing to 6.6 min.", "r²SCAN+rVV10 single point (8 atoms, 108 k-points): 19 s on 4 vCPUs (Intel Xeon).", "Together these used 2.2 vCPU-hours.", "Its runs, timed or not, include those on the perfect crystal, but not any shared ones behind its element's energy."]}}